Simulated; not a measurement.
{"formula": "K2Mg2Be3F12", "space_group": "P2_13", "property": "Bader charges", "method": {"name": "r²SCAN, with Bader's analysis of the density", "program": "our DFT code", "known_error": "In our tests on over 100 crystals, our DFT code's and VASP's mean charges of an element differed by 0.01 e in the median, and by about 0.3 e at most, in perchlorates, where our DFT code's match a calculation with all the electrons."}, "notes": ["A Bader charge is not an oxidation state: in a salt it's usually smaller, and in an alloy it also counts how the atoms share the space.", "Our own script averages the atoms' charges, and gives any maximum of the density on a bond between two like atoms of a non-metal or metalloid to those atoms.", "The remaining notes are on the crystal's structure and ground state.", "The gap of a halide in r²SCAN is typically 25 to 35% too narrow, by our tests."], "structure": {"cell": {"a": 9.854}, "sites": [["K", "4a", 0.0646, 0.0646, 0.0646], ["K", "4a", 0.2965, 0.2965, 0.2965], ["Mg", "4a", 0.5845, 0.5845, 0.5845], ["Mg", "4a", 0.8523, 0.8523, 0.8523], ["Be", "12b", 0.0406, 0.7288, 0.1267], ["F", "12b", 0.0022, 0.5806, 0.1526], ["F", "12b", 0.0176, 0.809, 0.2595], ["F", "12b", 0.0215, 0.9463, 0.7985], ["F", "12b", 0.0766, 0.1886, 0.7397]], "relaxed_in": "r²SCAN", "starting_structure": "a measured one from the Crystallography Open Database"}, "values": {"mean_charges_e": {"K": 0.92, "Mg": 1.8, "Be": 1.78, "F": -0.9}, "mean_basin_volumes_Å3": {"K": 20.9, "Mg": 4.4, "Be": 1.3, "F": 15.4}}, "ground_state": {"method": "r²SCAN", "program": "our DFT code", "energy_above_hull_meV_per_atom": 1, "magnetic_order": "none"}, "run_times": {"this_property": ["Our DFT code, r²SCAN single point with Bader charges (76 atoms, 54 k-points): 31 s on 16 vCPUs (AMD EPYC)."]}}